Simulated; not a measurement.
{"formula": "ZnMnSe2", "space_group": "P3m1", "property": "lattice thermal conductivity", "of": {"temperature_K": 600}, "method": {"name": "the phonons' Boltzmann equation with three-phonon, four-phonon and isotope scattering but none by spins, and wave-like tunnelling between branches, on forces from r²SCAN", "program": "The DFT code, phono3py 4.13 and FourPhonon 1.3, with our own scripts for the force constants", "known_error": "In our tests near 300 K, some in PBEsol, crystals that were too anharmonic for this method or had imaginary modes came out at 0.3 to 4 times the measured value."}, "notes": ["The crystal is taken as perfectly ordered, and any mixing of its elements on one kind of site, as in a solid solution, would usually lower the conductivity, and greatly if their masses differ widely.", "An element's sites are numbered in the order in which the structure lists them.", "Wavevectors q are in the reciprocal axes of the conventional cell.", "The remaining notes are on the crystal's structure and ground state.", "r²SCAN can choose the wrong magnetic order, or give one to a crystal that really has none."], "caution": "Some of these results are doubtful; see the notes after them.", "structure": {"cell": {"a": 4.05, "c": 6.728}, "sites": [["Zn", "1a", 0, 0, 0], ["Mn", "1b", "1/3", "2/3", 0.4983], ["Se", "1a", 0, 0, 0.6341], ["Se", "1b", "1/3", "2/3", 0.1205]], "relaxed_in": "r²SCAN", "starting_structure": "a calculated one from the Alexandria database"}, "values": {"conductivity_W_per_m_K": null}, "ground_state": {"method": "r²SCAN", "program": "dft", "energy_above_hull_meV_per_atom": 15, "magnetic_order": "antiferromagnetic"}, "notes_on_the_results": {"notes": ["The conductivity isn't settled, since in displacements as large as thermal motion's at 600 K the cubic forces are 32.6% of the harmonic ones, and we trust force constants of the lattice at rest only up to 30%. Its phonons' widths are on average 3.2% of their frequencies. The fitted force constants give no imaginary phonon.", "The solution itself came to 4.44 W/(m K), as a mean over directions. That and the figures below may be far off, and count as no values. In our tests, crystals that were too anharmonic mostly came out at 0.4 to 0.9 times their measured conductivities, but CuI at 4 times. The force constants were fitted to the forces in 54 randomly displaced supercells, with Born charges found by perturbation theory with PBEsol+U, on the crystal as relaxed in that, with a U of 3.9 eV on Mn.", "By direction, the solution came to 4.49 W/(m K) in the plane of a and b, and 4.36 along c.", "The forces are those of the antiferromagnetic state that was calculated, at 0 K. Its spins then have less symmetry than the crystal, so the fit averages the force constants over their domains, and misses the harmonic forces by 2.2%. Heat that the spins carry is left out, and so is their scattering of phonons. That scattering would lower the lattice's part, above all where the spins are disordered. In our test at 300 K, MnF₂, MnO and MnTe, and NiO and Fe₂O₃ with a U, came out at 0.7 to 1.4 times their measured conductivities, but Cr₂O₃ at 3.4 times.", "The heat capacity is 1.71 MJ/(m³ K). In displacements as large as classical thermal motion's, the cubic forces are 33% of the harmonic ones. The strongest bonds set that figure, which says little of a loosely held atom. Over all the modes, most of which carry little heat, the phonons' widths are on average 3.2% of their frequencies, and would be 1.5% without four-phonon scattering. Four-phonon collisions make 31% of the scattering of those that carry the heat.", "Half of the heat is carried by phonons below 42 cm⁻¹, and nine tenths below 93, in a spectrum that reaches 250. Half is carried by free paths of over 37 nm, in modes that hold 1.6% of the heat capacity. Half is carried by phonons that are faster than 2.0 km/s, and half by those that live longer than 19 ps. These medians follow whichever modes still carry the heat, so more scattering can raise them.", "By frequency, in steps of 20 cm⁻¹ from zero, the shares of the heat are 15, 31, 22, 15, 8, 3 and 2%, with 3% above 140. By branch, counted from the lowest at each wavevector, the first 6 carry 26, 27, 20, 9, 15 and 2%, and the other 6 together 1%.", "These are the 8 modes with the largest shares of the heat on this mesh of 3,971 wavevectors, each with its number of equivalent wavevectors, its frequency, speed and lifetime, and their joint share: branch 1 at q = (1/19, 0, 0), ×6, 10 cm⁻¹, 2.0 km/s, 260 ps, 2.8%; branch 3 at q = (1/19, 0, 0), ×6, 20 cm⁻¹, 4.0 km/s, 59 ps, 2.7%; branch 3 at q = (1/19, 0, 1/11), ×6, 28 cm⁻¹, 4.1 km/s, 60 ps, 2.4%; branch 3 at q = (0, 1/19, 1/11), ×6, 28 cm⁻¹, 4.1 km/s, 54 ps, 2.2%; branch 2 at q = (1/19, 0, 0), ×6, 10 cm⁻¹, 2.0 km/s, 140 ps, 1.7%; branch 3 at q = (1/19, 1/19, 1/11), ×12, 40 cm⁻¹, 3.9 km/s, 26 ps, 1.5%; branch 2 at q = (1/19, 0, 1/11), ×6, 16 cm⁻¹, 2.4 km/s, 100 ps, 1.3%; branch 1 at q = (1/19, 0, 1/11), ×6, 14 cm⁻¹, 2.0 km/s, 130 ps, 1.2%. The modes nearest Γ also stand for the longer waves that the mesh misses, so their shares, and those of the lowest frequencies, depend on the mesh. The four-phonon rates are sampled at random, so the lifetime and share of a mode that is scattered mostly that way can be far off.", "It would be 52% higher without four-phonon scattering, 1% higher with one isotope of each element, and 1% lower by relaxation times, which treat every collision as resisting the flow. Tunnelling between modes gives 2% of it, or 0.10 W/(m K), which is left out of the shares of the heat above. Our own correction for the longest sound waves, which phono3py's mesh samples poorly, gives 8% of the conductivity. In grains of 100 nm, whose walls scatter every phonon, it is 2.91 W/(m K), or 66% as much. That includes 0.11 W/(m K) of tunnelling, which was calculated again with the walls' scattering added to the modes' widths. Of the heat in those grains, tunnelling aside, half is carried below 55 cm⁻¹ and nine tenths below 108, and the lowest three branches carry 63%. With tunnelling, the conductivity within such a grain is 3.00 W/(m K) along a, 3.00 along b and 2.74 along c.", "By the fitted force constants, the lowest optical mode at Γ is 50 cm⁻¹, moving the atoms mostly perpendicular to c, with 53% of its kinetic energy on Se (29% on Se1 and 24% on Se2), 25% on Zn and 23% on Mn; and the lowest mode of the waves that double the cell, at A, is 35 cm⁻¹, moving the atoms mostly perpendicular to c, with 54% of its kinetic energy on Se (32% on Se2 and 22% on Se1), 31% on Zn and 15% on Mn. Under 40 cm⁻¹ the fit can be off by tens of cm⁻¹, and can hide a weak instability. A mode can be low because its atoms are heavy, so these shares needn't show which atom is held most loosely.", "A separate calculation of its harmonic spectrum, by frozen waves, found no imaginary mode at its own wavevectors.", "The remaining notes are on the crystal's structure and ground state.", "A non-collinear magnetic order, of which none was calculated, is likely to be lower.", "In its magnetic order, a distortion shifts atoms by up to 0.02 Å, which is averaged out in the structure that is given.", "Without a U, the gap in r²SCAN of a compound with moments on an open d shell can be several times too narrow."]}, "run_times": {"this_property": ["Drawing of randomly displaced supercells: 1 s on 4 vCPUs (AMD EPYC).", "r²SCAN single point, 58 runs (spin-polarised): from 20 s (64 atoms, 4 k-points) to 93 s (80 atoms, 9 k-points) on 16 vCPUs, summing to 47 min.", "PBEsol+U single point (16 atoms, 36 k-points, spin-polarised): 22 s on 4 vCPUs (AMD EPYC).", "PBEsol+U single point (16 atoms, 96 k-points, spin-polarised): 16 s on 16 vCPUs (AMD EPYC).", "PBEsol+U relaxation (16 atoms, 36 k-points, spin-polarised, 4 steps): 12 s on 16 vCPUs (AMD EPYC).", "PBEsol+U single point with band energies, 3 runs (16 atoms, 96 k-points, spin-polarised): from 23 s (bands at 7 k-points) to 42 s (bands at 96 k-points) on 16 vCPUs (AMD EPYC), summing to 88 s.", "PBEsol+U DFPT permittivity and Born charges with their ground state (16 atoms, 72 k-points, further k-points of its own for the field's response, spin-polarised): 3.7 min on 16 vCPUs (AMD EPYC).", "phono3py and FourPhonon, phonon Boltzmann transport with three-phonon scattering and randomly sampled four-phonon processes, after a fit of force constants to given forces (4 atoms, 3,971 three-phonon q-points): 4.1 min on 16 vCPUs (AMD EPYC).", "Together these used 15 vCPU-hours."]}}